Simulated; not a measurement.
{"formula": "Cu2GaAlSe4", "space_group": "I-42m", "property": "point defect", "of": {"defect": "N on Se's site"}, "method": {"name": "HSE06 supercell at one k-point, with the atoms held where r²SCAN left them after a search in PBEsol, and corrected for its size", "program": "VASP 6.6.1, with our DFT code for the band gap and the permittivities, our DFT code for the step to the valence-band top, and pydefect 0.10.1 for the correction", "known_error": "Only two deep acceptors' levels were checked, which were 0.06 and 0.13 eV deeper than measured; it binds localised holes less deeply than our study in r²SCAN, by up to 2 eV in the widest gaps. Any check of this hybrid's levels against measurement, here or in the notes, used r²SCAN's step from the supercell's highest filled level to the valence-band top. None was repeated with the hybrid's own step, which is used here. That step is calculated in our DFT code, and is taken to be the same in VASP."}, "notes": ["Charges from +1 to −1 were calculated, in a supercell of 48 atoms whose images lie 10.4 Å apart. There, at one mean-value k-point, away from Γ, VASP relaxed nine defect structures with PBEsol, and then, with r²SCAN, the best at each charge that the defect held. A relaxation stops, often at its first step in the second functional, once it is predicted to gain under 4 meV more in the first or 8 meV in the second, and that gain is counted. One that runs out of steps may have up to 50 meV left. The size correction (after Kumagai and Oba) uses a static permittivity of 9.9 to 10.7 by axis.", "Only the nearest neighbours are listed, so longer bonds may be left out.", "The remaining notes are on the crystal's structure and ground state.", "r²SCAN puts Cu's and Ag's filled d levels too high, so such a compound's gap is typically 0.6 to 1.1 eV too narrow, and can close."], "caution": "Some of these results are doubtful; see the notes after them.", "values": {"host_band_gap_eV": 1.37, "stable_charges": [0, -1], "further_charges_may_be_stable": true, "transition_levels": [{"charges": "0/-1", "above_valence_band_eV": null, "below_conduction_band_eV": null}]}, "structure": {"cell": {"a": 5.542, "c": 11.294}, "sites": [["Cu", "4d", 0, 0.5, 0.25], ["Ga", "2a", 0, 0, 0], ["Al", "2b", 0, 0, 0.5], ["Se", "8i", 0.2481, 0.2481, 0.3728]], "relaxed_in": "r²SCAN", "starting_structure": "a calculated one from the Alexandria database"}, "ground_state": {"method": "r²SCAN", "program": "our DFT code", "energy_above_hull_meV_per_atom": 13, "magnetic_order": "none"}, "notes_on_the_results": {"notes": ["VASP then ran HSE06 on three of the defect's structures and on the perfect cell, with the atoms held. Those are the states that were stable in r²SCAN or might become so, and the hybrid hasn't tested any other charge. The valence-band top is the perfect cell's highest level, moved by HSE06's own step from its k-point to the true top, and the gap of 1.4 eV is HSE06's by our DFT code. The step from the perfect cell's highest filled level to the valence-band top is 0.32 eV, by two HSE06 runs in our DFT code on r²SCAN's structures: the perfect supercell at its one k-point, and the crystal's own cell on a k-mesh. Having only one k-point shifts that level, usually downwards through the exact exchange, and counting the step from it cancels that error.", "As the Fermi level rises through the gap, the defect's charge goes from 0 to −1. (0/−1) isn't settled: at a charge of 0, the study in r²SCAN, with self-interaction taken out, traps its hole, and the hybrid binds it less than that study does, and by under 0.6 eV if at all, on a structure from that study. It isn't known whether the defect can turn positive.", "Counting from the valence-band top, the study from r²SCAN's energies, in the same gap, has (0/−1) at 0.38 eV. That study's energy at a charge of 0 isn't plain r²SCAN's, whose self-interaction tends to spread a carrier. The trapped hole's energy is taken from its orbital, as calculated in the same structure without that carrier.", "At a charge of −1, it has 1 Al at 1.84 Å, 1 Ga at 1.92 Å and 2 Cu at 1.97 Å, where Se had 2 Cu at 2.40 Å, 1 Al at 2.42 Å and 1 Ga at 2.44 Å, and lies 0.3 Å off the site.", "With self-interaction taken out, the study in r²SCAN traps a hole 0.38 eV from the valence-band top, at a charge of 0. Methods can differ by half an eV or more on such a carrier, even on one structure.", "These further numbers aren't settled. A state at a charge of 0 isn't counted, since a carrier is bound less than in r²SCAN with its self-interaction taken out. If it is counted, then by HSE06's own states, at 0 and −1, (0/−1) lies 0.25 eV above the valence-band top.", "No starting structure put a second hole into the first one's distortion, so a state with two may lie lower than any here, which would deepen its level or add one.", "The remaining notes are on the crystal's structure and ground state.", "Another structure of this formula, one from the Materials Project in space group I-4, lies 12 meV per atom below the crystal."]}, "run_times": {"this_property": ["Our DFT code, r²SCAN single point (8 atoms, 75 k-points): 7 s on 4 vCPUs (AMD EPYC).", "Our DFT code, HSE06 single point with band energies (8 atoms, 5×5×5 k-mesh, bands at 1 k-point): 75 s on 16 vCPUs (AMD EPYC).", "Our DFT code, r²SCAN single point with band energies (8 atoms, 147 k-points, bands at 4 k-points): 8 s on 4 vCPUs (AMD EPYC).", "Our DFT code, r²SCAN DFPT Γ-point phonons, permittivity and Born charges with their ground state (8 atoms, 245 k-points, further k-points of its own for the field's response): 2.5 min on 16 vCPUs (Intel Xeon).", "pydefect, finite-size charge corrections, 13 runs: 2 to 3 s each on 4 vCPUs, summing to 28 s.", "Our DFT code, HSE06 single point of the perfect supercell for the step to the valence-band top (48 atoms, 1 k-point): 27 s on 16 vCPUs (Intel Xeon).", "Our DFT code, HSE06 single point with band edges for the step to the valence-band top (8 atoms, 125 k-points): 22 s on 16 vCPUs (Intel Xeon).", "Its runs, timed or not, include those on the perfect crystal, and the semilocal search for the defect's structures."]}}